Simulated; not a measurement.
{"formula": "La2Pd6GaSi", "space_group": "Pmmn", "property": "orbital make-up of the electronic states", "method": {"name": "r²SCAN, with Löwdin's projections of the states", "program": "our DFT code", "known_error": "In our tests on 61 crystals, our DFT code and VASP agreed within 0.05 eV on a centre and 1 point on a share nine times in ten, but another choice of orbitals often changes a share by 10 to 60% of itself, and typically moves a centre by 0.1 eV, or by 0.3 for an early metal's d and 0.7 for a metal's p."}, "notes": ["Our DFT code projects the states on free atoms' orbitals, made orthogonal by Löwdin's method, and our own script averages over energy, so counts and shares are approximate.", "A shell's centre is the mean energy of the middle 80% of its filled states, over all its element's atoms, and its marks are the means around their 10% and 90% points. Its count includes its share of the bonds, so a formally empty shell has one too.", "Energies are from the Fermi level, and states are counted down to −12 eV, or −17 for La 5d, Ga 4s, Ga 4p and Si 3p. A shell may have gaps between its marks, so its centre is a mean and needn't be a level. Weight in a distant band can pull a mark far out, and the centre too.", "Densities of states are of both spins, and are converged to about 5%, except beside narrow peaks and in dips. Those at the Fermi level are averaged over about 0.1 eV, so beside a steep edge they take in its tail.", "The rest of the states lies in shells that aren't named, such as most elements' outer s, or in no orbital, as between the atoms. Most metals' empty p shells aren't projected on, so their neighbours' counts and shares take in part of that weight.", "The d shell of La is wide enough to take in part of the neighbours' states, so its weight in the filled states and at the Fermi level can be too high.", "The f shell of La is empty in the free atom, so its count is mixed in from other states, and its weight in the filled states and at the Fermi level depends much on the projection."], "structure": {"origin_choice": 2, "cell": {"a": 5.557, "b": 8.768, "c": 8.147}, "sites": [["La", "4e", 0.25, 0.5043, 0.2283], ["Pd", "4e", 0.25, 0.5008, 0.6091], ["Pd", "4f", 0.0017, 0.25, 0.5026], ["Pd", "4f", 0.5005, 0.25, 0.0205], ["Ga", "2a", 0.25, 0.25, 0.7667], ["Si", "2b", 0.25, 0.75, 0.7411]], "relaxed_in": "r²SCAN", "starting_structure": "a calculated one from the Alexandria database"}, "values": {"filled_shells": {"La 5d": {"electrons_per_atom": 1.8, "centre_eV": -2.88, "lower_mark_eV": -5.4, "upper_mark_eV": -0.5}, "La 4f": {"electrons_per_atom": 0.2, "centre_eV": -2.39, "lower_mark_eV": -4.4, "upper_mark_eV": -0.4}, "Pd 4d": {"electrons_per_atom": 9.3, "centre_eV": -3.37, "lower_mark_eV": -4.9, "upper_mark_eV": -2.0}, "Ga 4s": {"electrons_per_atom": 1.2, "centre_eV": -7.01, "lower_mark_eV": -7.9, "upper_mark_eV": -2.6}, "Ga 4p": {"electrons_per_atom": 2.3, "centre_eV": -2.72, "lower_mark_eV": -5.2, "upper_mark_eV": -0.4}, "Si 3p": {"electrons_per_atom": 2.9, "centre_eV": -3.54, "lower_mark_eV": -5.7, "upper_mark_eV": -0.5}}, "states_at_the_fermi_level_per_eV_per_atom": 0.5, "mean_states_per_eV_per_atom_in_ranges_from_the_fermi_level": {"−1.5 to 0 eV": 0.39, "−0.3 to 0 eV": 0.42, "0 to 0.3 eV": 0.46, "0 to 1.5 eV": 0.6}, "shares_at_the_fermi_level_percent": {"Pd 4d": 29, "La 5d": 22, "Si 3p": 15, "Ga 4p": 14, "La 4f": 2, "Ga 4s": 1, "the rest": 18}, "states_at_the_fermi_level_per_eV_per_atom_of_its_element": {"La 5d": 0.54, "La 4f": 0.061, "Pd 4d": 0.24, "Ga 4s": 0.034, "Ga 4p": 0.71, "Si 3p": 0.72}}, "ground_state": {"method": "r²SCAN", "program": "our DFT code", "energy_above_hull_meV_per_atom": 53, "magnetic_order": "none"}, "notes_on_the_results": {"notes": ["Within 1.5 eV of the Fermi level the density of states, per eV and atom and averaged over about 0.1 eV, is highest (0.88) at +1.20 eV. Within 1.5 eV of the Fermi level it is lowest (0.34) at −0.60 eV."]}, "run_times": {"this_property": ["Our DFT code, r²SCAN single point with density of states (20 atoms, 140 k-points, 768-point k-mesh for the density of states): 2.5 min on 16 vCPUs (Intel Xeon)."]}}